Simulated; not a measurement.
{"formula": "MgAlON", "space_group": "Pca2_1", "property": "surface energy and band edges", "of": {"face": "(0 1 0)", "termination": "MgO, with AlN at 1.60 Å beneath it as cut"}, "method": {"name": "r²SCAN on a slab, with HSE06 for the band edges that are marked so", "program": "dft", "known_error": "In our tests on ten faces, ionisation energies were on average 0.4 eV off in HSE06 and 0.8 in r²SCAN, and up to 1.1 and 1.7 too low (MgO), and seven faces' affinities 0.3 and 0.4 eV off on average, and up to 0.9 and 1.2; the surface energy is untested."}, "notes": ["The band edges are the crystal's own, and leave out the face's states in the gap.", "The cut breaks 14.3 Mg–O (1.99 Å) bonds per nm², for the two new faces together.", "The slab is bare and stoichiometric. A learned potential (PET-OMat) chose its cut and starting positions, from which r²SCAN relaxed it, with its middle held. A reconstruction may have been missed.", "The remaining notes are on the crystal's structure and ground state.", "The gap in r²SCAN is typically 20 to 30% too narrow, by our tests."], "caution": "Some of these results are doubtful; see the notes after them.", "structure": {"cell": {"a": 5.525, "b": 6.355, "c": 5.062}, "sites": [["Mg", "4a", 0.0829, 0.1343, 0], ["Al", "4a", 0.0867, 0.6143, 0.0067], ["O", "4a", 0.067, 0.1382, 0.6016], ["N", "4a", 0.0975, 0.6105, 0.6374]], "relaxed_in": "r²SCAN", "starting_structure": "a calculated one from the Open Quantum Materials Database", "slab": {"atoms": 48, "thickness_A": 19.1, "surface_cell": {"a": 5.06, "b": 5.53, "gamma": 90.0}}}, "values": {"surface_energy_J_per_m2": 1.44, "ionisation_energy_eV": 4.27, "electron_affinity_eV": 0.7, "ionisation_energy_hse06_eV": 4.82, "electron_affinity_hse06_eV": 0.49, "gap_at_face_eV": 2.95, "empty_surface_states_below_conduction_bottom_eV": 0.62, "tensile_surface_stress_averaged_over_directions_N_per_m": 0.1, "outer_atoms_move_out_from_slab_middle_A": {"O": -0.02, "Mg": -0.14}}, "ground_state": {"method": "r²SCAN", "program": "dft", "energy_above_hull_meV_per_atom": 85, "magnetic_order": "none"}, "notes_on_the_results": {"notes": ["The lowest of the face's empty states lies only 1.32 eV under the vacuum level, and so may reach well outside the face."]}, "run_times": {"this_property": ["The learned potential PET-OMat, first guess at the structure, which DFT may not use (16 atoms): 8 s on 4 vCPUs (Intel Xeon).", "The learned potential PET-OMat, screening and relaxations of candidate slabs, 3 runs (at most 128 atoms): from 60 s (1 face) to 7.9 min (13 faces) on 16 vCPUs, summing to 11 min.", "r²SCAN relaxation in a fixed cell (32 atoms, 12 k-points, cell with vacuum, 4 steps): 20 s on 4 vCPUs (Intel Xeon 6975P-C).", "r²SCAN relaxation in a fixed cell, 7 runs (cell with vacuum): from 15 s (48 atoms, 12 k-points, 3 steps) to 35 s (80 atoms, 8 k-points, 5 steps) on 16 vCPUs (AMD EPYC), summing to 2.5 min.", "r²SCAN single point, 8 runs: from 10 s (16 atoms, 4×4×4 k-mesh) to 37 s (48 atoms, 16 k-points, cell with vacuum) on 4 vCPUs, summing to 2.4 min.", "r²SCAN single point, 9 runs (cell with vacuum): from 8 s (48 atoms, 6 k-points) to 33 s (80 atoms, 12 k-points) on 16 vCPUs (AMD EPYC), summing to 3.1 min.", "r²SCAN single point with band energies, 4 runs (cell with vacuum): from 30 s (48 atoms, 16 k-points, bands at 29 k-points) to 84 s (80 atoms, 12 k-points, bands at 29 k-points) on 16 vCPUs (AMD EPYC), summing to 3.6 min.", "r²SCAN single point with band energies, 2 runs (16 atoms, bands at 1 k-point): 9 s (36 k-points) and 11 s (54 k-points) on 4 vCPUs (AMD EPYC).", "HSE06 single point (16 atoms, 36 k-points): 10 s on 16 vCPUs (AMD EPYC).", "HSE06 single point, 4 runs (cell with vacuum): from 29 s (32 atoms, 9 k-points) to 53 s (48 atoms, 6 k-points) on 16 vCPUs (AMD EPYC), summing to 2.7 min.", "Together these used 6.3 vCPU-hours.", "These runs were for 4 cuts of its faces together."]}}